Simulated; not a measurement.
{"formula": "LaPtIn2", "space_group": "Cmcm", "property": "relaxed structure and formation energy", "method": {"name": "r²SCAN", "program": "dft", "known_error": "On alloys and other crystals with few anions or none in our tests, it missed measured formation enthalpies by 0.05 eV per atom and volumes by 1.5% on average. Its competing phases and elements may have used any of our builds. Put on one zero, their energies agreed within 0.13 meV per atom in nine of ten, but about one magnetic run in fifty ended in another state."}, "notes": ["A learned potential took the relaxation's first steps, and DFT finished it. No distortion of lower symmetry was looked for, except any that an order of spins or orbitals brings, so the crystal may be unstable against one.", "The values with spin–orbit coupling rest on a further run, with no atom moved. All the others leave it out.", "The hull is built from a list of measured and predicted phases of these elements, in the same method. Most of those were relaxed by a learned potential and then loosely by DFT, which in a few left the potential's cell as it was.", "In our tests the cohesive energies of 22 transition metals missed by 0.4 eV per atom on average, and a compound carries its elements' errors in proportion.", "The states at the Fermi level are averaged over about 0.1 eV.", "The formation energy is relative to double hcp La, fcc Pt and tetragonal In.", "Our list of phases has no other structure of this formula, so none was compared."], "values": {"formation_energy_eV_per_atom": -0.897, "energy_above_hull_meV_per_atom": 4, "cohesive_energy_eV_per_atom": 4.5, "band_gap_eV": 0.0, "states_at_fermi_level_per_eV_per_atom": 0.67, "unenhanced_sommerfeld_coefficient_mJ_per_K2_per_mol_of_atoms": 1.57, "density_g_per_cm3": 9.84, "volume_Å3_per_atom": 23.79, "magnetic_order": "none", "formation_energy_with_spin_orbit_eV_per_atom": -0.89, "band_gap_with_spin_orbit_eV": 0.0, "states_at_fermi_level_with_spin_orbit_per_eV_per_atom": 0.65, "dimensions_of_bonding": 3, "is_polar": false, "nearest_neighbours_Å": {"Pt–In": 2.8, "La–Pt": 3.11}, "neighbours": {"La": "3 Pt (1 at 3.11 and 2 at 3.28 Å) and 10 In (4 at 3.33, 2 at 3.45 and 4 at 3.61 Å)", "Pt": "6 In (2 at 2.80 and 4 at 2.85 Å) and 3 La (1 at 3.11 and 2 at 3.28 Å)", "In": "3 Pt (1 at 2.80 and 2 at 2.85 Å), 4 In (1 at 3.01, 1 at 3.19 and 2 at 3.39 Å) and 5 La (2 at 3.33, 1 at 3.45 and 2 at 3.61 Å)"}, "lowest_mixture_of_other_formulas": [{"formula": "LaPtIn4", "space_group": "Cmcm", "share_of_atoms": 0.5, "formation_energy_eV_per_atom": -0.697, "structure_is_by_analogy": true}, {"formula": "LaPtIn", "space_group": "P-62m", "share_of_atoms": 0.5, "formation_energy_eV_per_atom": -1.104, "structure_is_from": "the Materials Project"}], "energy_above_that_mixture_meV_per_atom": 4}, "structure": {"cell": {"a": 4.588, "b": 10.911, "c": 7.603}, "sites": [["La", "4c", 0, 0.0736, 0.25], ["Pt", "4c", 0, 0.7889, 0.25], ["In", "8f", 0, 0.3583, 0.052]], "relaxed_in": "r²SCAN", "before_relaxation": {"source": "a calculated one from the Alexandria database", "space_group": "Cmcm", "cell": {"a": 4.619, "b": 10.866, "c": 7.665}, "sites": [["La", "4c", 0, 0.0751, 0.25], ["Pt", "4c", 0, 0.7894, 0.25], ["In", "8f", 0, 0.3603, 0.0514]]}}, "notes_on_the_results": {"notes": ["The relaxed crystal is itself among the listed phases, one built by analogy with a form of LaPdIn₂.", "No lower state came from starting with parallel or opposed spins."]}, "run_times": {"relaxation_and_ground_state": ["The learned potential PET-MAD, first guess at the structure, which DFT may not use (8 atoms): 11 s on 4 vCPUs (AMD EPYC).", "r²SCAN single point, 7 runs (8 atoms): from 10 s (192 k-points, light settings) to 24 s (192 k-points, spin-polarised, light settings) on 4 vCPUs (AMD EPYC), summing to 2.1 min.", "r²SCAN single point, 4 runs (16 atoms, 96 k-points, spin-polarised, light settings): 14 to 18 s each on 16 vCPUs (AMD EPYC), summing to 62 s.", "r²SCAN relaxation, 2 runs (8 atoms): 14 s (240 k-points, 6 steps) and 15 s (540 k-points, 5 steps) on 16 vCPUs (AMD EPYC).", "r²SCAN single point with band energies (8 atoms, 240 k-points, bands at 217 k-points): 13 s on 16 vCPUs (AMD EPYC).", "r²SCAN single point with density of states (8 atoms, 108 k-points, 864-point k-mesh for the density of states): 21 s on 4 vCPUs (AMD EPYC).", "r²SCAN+SOC single point with density of states (8 atoms, 108 k-points, 864-point k-mesh for the density of states): 30 s on 16 vCPUs (AMD EPYC).", "Together these used 46 vCPU-minutes."]}}